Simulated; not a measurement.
{"formula": "TiV3O8", "space_group": "Cm", "property": "relaxed structure and formation energy", "method": {"name": "r²SCAN", "program": "dft", "known_error": "On oxides and halides in our tests, it missed measured formation enthalpies by 0.07 eV per atom and volumes by 1% on average. Its competing phases and elements may have used any of our builds. Put on one zero, their energies agreed within 0.13 meV per atom in nine of ten, but about one magnetic run in fifty ended in another state."}, "notes": ["A learned potential took the relaxation's first steps, and DFT finished it. No distortion of lower symmetry was looked for, except any that an order of spins or orbitals brings, so the crystal may be unstable against one.", "The hull is built from a list of measured and predicted phases of these elements, in the same method. Most of those were relaxed by a learned potential and then loosely by DFT, which in a few left the potential's cell as it was.", "In our tests the cohesive energies of 22 transition metals missed by 0.4 eV per atom on average, and a compound carries its elements' errors in proportion.", "The states at the Fermi level are averaged over about 0.1 eV.", "A label such as V1 counts that element's sites, in the structure's order.", "The formation energy is relative to ω-Ti (lower in r²SCAN than its usual form), bcc V and O₂ molecules.", "Our list of phases has no other structure of this formula, so none was compared.", "The relaxed crystal is itself among the listed phases, one from the Materials Project.", "Without a U, r²SCAN can turn an insulating oxide or halide with moments into a metal.", "r²SCAN can give a metal moments that are too large, or that the real one lacks, and can choose the wrong order."], "structure": {"cell": {"a": 12.008, "b": 3.696, "c": 6.444, "beta": 106.82}, "sites": [["Ti", "2a", 0, 0, 0], ["V", "2a", 0.0946, 0, 0.5764], ["V", "2a", 0.2953, 0, 0.9794], ["V", "2a", 0.3919, 0, 0.5575], ["O", "2a", 0.0602, 0, 0.2849], ["O", "2a", 0.1365, 0, 0.9138], ["O", "2a", 0.2492, 0, 0.6463], ["O", "2a", 0.334, 0, 0.2908], ["O", "2a", 0.4584, 0, 0.9361], ["O", "2a", 0.5581, 0, 0.5779], ["O", "2a", 0.8262, 0, 0.984], ["O", "2a", 0.9328, 0, 0.6296]], "relaxed_in": "r²SCAN", "before_relaxation": {"source": "a calculated one from the Alexandria database", "space_group": "Cc", "cell": {"a": 12.3, "b": 3.791, "c": 13.039, "beta": 106.81}, "sites": [["Ti", "4a", 0, 0.0039, 0], ["V", "4a", 0.0922, 0.0067, 0.2906], ["V", "4a", 0.2936, 0.0444, 0.9889], ["V", "4a", 0.3921, 0.0026, 0.2793], ["O", "4a", 0.0517, 0.4973, 0.7877], ["O", "4a", 0.0546, 0.0033, 0.1398], ["O", "4a", 0.1341, 0.0041, 0.4592], ["O", "4a", 0.2473, 0.002, 0.8283], ["O", "4a", 0.3233, 0.4968, 0.4932], ["O", "4a", 0.3248, 0.0009, 0.1448], ["O", "4a", 0.4334, 0.498, 0.8161], ["O", "4a", 0.453, 0.0024, 0.9682]]}}, "values": {"formation_energy_eV_per_atom": -2.792, "energy_above_hull_meV_per_atom": 19, "cohesive_energy_eV_per_atom": 6.24, "band_gap_eV": 0.0, "states_at_fermi_level_per_eV_per_atom": 0.12, "unenhanced_sommerfeld_coefficient_mJ_per_K2_per_mol_of_atoms": 0.29, "density_g_per_cm3": 3.99, "volume_Å3_per_atom": 11.41, "magnetic_order": "ferromagnetic", "kind_of_order_is_decided_in_this_method": true, "net_moment_μB_per_formula_unit": 3.0, "dimensions_of_bonding": 3, "is_polar": true, "nearest_neighbours_Å": {"V–O": 1.66, "Ti–O": 1.77}, "neighbours": {"Ti": "6 O at 1.77 to 2.29 Å [TiO₆ octahedron, uneven bonds, angles 76 to 103°]", "V1 and V2": "6 O at 1.78 to 2.08 Å [VO₆ octahedron, uneven bonds, angles 77 to 103°]", "V3": "6 O (1 at 1.66, 4 at 1.93 to 1.96 and 1 at 2.34 Å) [VO₆ octahedron, uneven bonds, angles 76 to 105°]", "O1": "1 Ti at 1.77 Å and 1 V at 1.80 Å (Ti–O–V 170°)", "O2": "2 V at 1.83 and 2.08 Å and 1 Ti at 1.88 Å", "O3 and O6": "3 V at 1.78 to 2.06 Å", "O4": "2 V at 1.66 and 1.92 Å (170° apart)", "O5": "2 Ti at 1.93 Å and 2 V at 2.06 and 2.34 Å", "O7": "2 V at 1.88 Å and 1 Ti at 2.06 Å", "O8": "3 V (2 at 1.93 and 1 at 2.07 Å) and 1 Ti at 2.29 Å"}, "shortest_distances_of_other_pairs_Å": {"V–V": 2.99, "Ti–V": 3.05, "Ti–Ti": 3.7}, "lowest_mixture_of_other_formulas": [{"formula": "VO2", "space_group": "C2/m", "share_of_atoms": 0.75, "formation_energy_eV_per_atom": -2.638, "structure_is_from": "our own calculations"}, {"formula": "TiO2", "space_group": "I4_1/amd", "share_of_atoms": 0.25, "formation_energy_eV_per_atom": -3.326, "structure_is_from": "the Materials Project"}], "energy_above_that_mixture_meV_per_atom": 19}, "notes_on_the_results": {"notes": ["The crystal's relaxation began in space group Cc with 24 atoms in the primitive cell, and ended within 0.03 Å of the higher symmetry of space group Cm.", "Through its 6 O, Ti shares edges with 5 V, and corners with 2 Ti (Ti–O–Ti 147°) and 2 V. Through its 6 O, V1 shares edges with 1 Ti and 3 V, and corners with 1 Ti and 3 V (V–O–V 150 to 153°). Through its 6 O, V2 shares edges with 2 Ti and 2 V, and corners with 1 Ti and 3 V (V–O–V 158 to 170°). Through its 6 O, V3 shares edges with 2 Ti and 3 V, and corners with 4 V (V–O–V 146 to 170°).", "The TiO₂ in the mixture lies 14 meV per atom below its usual form, which is in space group P4_2/mnm (COD 9001681)."]}, "run_times": {"relaxation_and_ground_state": ["The learned potential PET-OMat, first guess at the structure, which DFT may not use (24 atoms): 8 s on 4 vCPUs (AMD EPYC).", "r²SCAN single point (24 atoms, 36 k-points, spin-polarised): 49 s on 4 vCPUs (AMD EPYC).", "r²SCAN single point, 20 runs: from 12 s (24 atoms, 135 k-points, spin-polarised, light settings) to 3.0 min (48 atoms, 72 k-points, spin-polarised, light settings) on 16 vCPUs (AMD EPYC), summing to 10 min.", "r²SCAN relaxation, 7 runs (24 atoms): from 82 s to 2.8 min (both of those: 432 k-points, spin-polarised, 3 steps) on 16 vCPUs (AMD EPYC), summing to 14 min.", "r²SCAN single point with band energies, 2 runs (12 atoms, 756 k-points, spin-polarised): 27 s (bands at 39 k-points) and 46 s (bands at 424 k-points) on 16 vCPUs (AMD EPYC).", "Together these used 6.8 vCPU-hours."]}}